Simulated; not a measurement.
{"formula": "B6O", "space_group": "R-3m", "property": "the elastic constants, and the bulk, shear and Young's moduli", "method": {"name": "small strains, starting from the crystal as relaxed in PBE+D3", "program": "our DFT code", "run_in": "PBE+D3", "as_run": ["Our DFT code strained the relaxed crystal, in PBE+D3."], "in_general": "The cell is strained slightly along each independent direction, its atoms are relaxed, and the elastic constants are read from the stresses, in the ground state's own method and magnetic order. The moduli are Hill's means for a dense polycrystal at 0 K. They say how a perfect crystal gives at first, and nothing of when it yields or breaks. Our DFT code, VASP or ABINIT gives the forces and stresses, and our own scripts fit the constants to them. Outside our DFT code they also relax the atoms, and they correct VASP's stress for its cutoff."}, "notes": ["Our DFT code strained the relaxed crystal, in PBE+D3."], "structure": {"cell": {"a": 5.363, "c": 12.221}, "sites": [["B", "18h", 0.1103, 0.8897, 0.3873], ["B", "18h", 0.1582, 0.8418, 0.1403], ["O", "6c", 0, 0, 0.1211]], "relaxed_in": "PBE+D3", "starting_structure": "a measured one from the Crystallography Open Database"}, "values": {"bulk_modulus_in_GPa": 234, "shear_modulus_in_GPa": 211, "Young's_modulus_in_GPa": 487}, "notes_on_the_results": {"notes": ["Elastic constants in GPa (atoms relaxed under strains of about 1%, x along a and y in the plane of a and b): C₁₁ = 597, C₁₂ = 129, C₁₃ = 51.5, C₃₃ = 471, C₄₄ = 181, C₁₄ = 24.8.", "A polycrystal, by Hill's mean: bulk modulus 234 GPa, shear modulus 211 GPa, Young's modulus 487 GPa, Poisson's ratio 0.15."]}, "run_times": {"this_calculation": ["Our DFT code, PBE+D3 relaxation in a fixed cell for the elastic constants, 4 runs (14 atoms, 6×6×6 k-mesh, 4 steps): 4 to 6 s each on 16 vCPUs, summing to 20 s."]}}